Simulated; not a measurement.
{"formula": "Y4InTe3", "space_group": "Cmmm", "property": "electric field gradients and quadrupole couplings", "method": {"name": "r²SCAN+rVV10", "program": "dft", "known_error": "In our tests on 74 crystals, 83 quadrupole couplings of various elements lay typically 10% from the measured ones, and within 25% four times in five, though small ones can be far off."}, "notes": ["The gradients are for atoms at rest. Vzz is the tensor's principal value of largest size. A coupling is the size of eQVzz/h, for the isotope's tabulated quadrupole moment Q (Stone, IAEA, INDC(NDS)-0833, 2021). A site's number counts its element's sites in the structure's order.", "Spin–orbit coupling is left out, which can move the gradients at and beside In and Te. In our tests it moved some heavy elements' by next to nothing, and Bi's in Bi₂Se₃ by over half."], "caution": "Some of these results are doubtful; see the notes after them.", "structure": {"cell": {"a": 8.8, "b": 12.348, "c": 4.325}, "sites": [["Y", "4g", 0.2607, 0, 0], ["Y", "4j", 0, 0.2583, 0.5], ["In", "2c", 0.5, 0, 0.5], ["Te", "2d", 0, 0, 0.5], ["Te", "4e", 0.25, 0.25, 0]], "relaxed_in": "r²SCAN+rVV10", "starting_structure": "a calculated one from the Alexandria database"}, "values": {"sites": {"Y1": {"Vzz_1e21_V_per_m2": 3.34, "asymmetry": 0.08}, "Y2": {"Vzz_1e21_V_per_m2": -3.61, "asymmetry": 0.07}, "In": {"Vzz_1e21_V_per_m2": 3.79, "asymmetry": 0.17, "Vzz_axis": "along c", "isotope": "115In", "quadrupole_coupling_size_MHz": 70.7, "highest_NQR_line_MHz": 11.8}, "Te1": {"Vzz_1e21_V_per_m2": -4.04, "asymmetry": 0.91}, "Te2": {"Vzz_1e21_V_per_m2": -3.5, "asymmetry": 0.67}}}, "ground_state": {"method": "r²SCAN+rVV10", "program": "dft", "energy_above_hull_meV_per_atom": 19, "magnetic_order": "none"}, "notes_on_the_results": {"notes": ["At In, a coarser mesh of k-points changes the gradient by 6%.", "By Löwdin's projections, In's p orbital along the axis of Vzz holds 0.88 electrons, and the two across it 0.96 each on average. These counts move charge from anions to cations, so they compare only between sites with like neighbours, and to about 0.03 electron. In our tests an imbalance of under 0.2 electron followed the gradient poorly.", "At Y1, Y2, Te1 and Te2, a coarser mesh of k-points may change the gradient by up to a quarter, or by 0.04 × 10²¹ V/m² where it is small.", "Where the asymmetry is near 1, Vzz's sign and axis say little."]}, "run_times": {"this_property": ["r²SCAN+rVV10 single point with electric field gradients, 2 runs (8 atoms): 16 s (864 k-points) and 24 s (1,920 k-points) on 16 vCPUs (AMD EPYC).", "r²SCAN+rVV10 single point (8 atoms, 384 k-points): 11 s on 16 vCPUs (AMD EPYC).", "Together these used 14 vCPU-minutes."]}}